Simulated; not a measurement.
{"material": "amorphous Hf₈₅Si₁₀Ta₅ oxide", "family": "amorphous high-κ oxides", "design": {"base": "Hf", "second": "Ta", "second_percent": 5, "third": "Si", "third_percent": 10, "fourth": null, "fourth_percent": 0, "nitrogen": 0}, "nominal_atomic_percent": {"Hf": 28.1, "O": 66.94, "Si": 3.31, "Ta": 1.65}, "method": "One cell of this glass, which learned potentials quenched from the melt and DFT then relaxed. One cell's values scatter about the glass's. Springs kept the hot anions from pairing. So fast a quench leaves more disorder than a real glass has, and the composition may really crystallise or unmix. VASP then calculated the cells in r²SCAN+rVV10 at one k-point, without spin. A cell counts as relaxed if no force is over 0.15 eV/Å. A learned potential proposes how the ions follow a strain or a field, and directions in which it slides are pinned. That can leave one cell's modulus a fifth too high. The moduli are Voigt's averages, an upper bound. Neighbours are counted within 1.32 times the cation's usual distance to its three nearest anions, and their means are over the cations. The mean bond length averages each kind of bond's median. The formation energy is from the elements' crystals and molecules, whose runs had their own cutoff and k-meshes, with no correction. The electrons' responses are plain r²SCAN's. The spectrum is of independent electrons on a finer mesh, with the empty bands raised by HSE06's shift. Tauc's line is fitted where α is 30,000 to 200,000 per cm, and no gap is given where it ends well below the cells' lowest transitions. The index is at 633 nm, from ε∞ in a finite field, with that spectrum's dispersion.", "check_against_measurements": {"summary": "Against measurements on dense films and bulk glasses of oxides and oxynitrides, this method's mean error, and its root-mean-square error in a change, were: density 1% low and 5% (45 cases); Young's modulus 18% low and 21% (29 cases); index 1% high and 3% (34 cases); dielectric constant κ 3% low and 37% (76 cases); Tauc gap 13% low and 23% (31 cases, and 1 with no value). Over amorphous materials of all sorts, they were 1% high and 2% for 50 bond lengths, and 1% high and 13% for 53 coordination numbers. No formation energy or thermal conductivity was compared.", "properties": {"density": {"bar": "met", "least_change_taken_as_resolved": "12%"}, "Young's modulus": {"bar": "missed, with an error in a change of 21% (23% among films), against a bar of 11% and 64% for predicting no change", "least_change_taken_as_resolved": "26%"}, "refractive index": {"bar": "missed, with an error in a change of 4.1% among films, against a bar of 3.5% and 19% for predicting no change", "least_change_taken_as_resolved": "7%"}, "dielectric constant κ": {"bar": "missed, with an error in a change of 37% (45% among films), against a bar of 15% and 90% for predicting no change", "least_change_taken_as_resolved": "57%"}, "Tauc gap": {"bar": "missed, with an error in a change of 23%, against a bar of 9% and 39% for predicting no change", "least_change_taken_as_resolved": "26%"}, "mean bond length": {"bar": "missed, with an error in a change of 2.7% among films, against a bar of 2% and 22% for predicting no change", "least_change_taken_as_resolved": "4%"}, "mean coordination number": {"bar": "missed, with an error in a change of 13% (15% among films), against a bar of 10% and 69% for predicting no change", "least_change_taken_as_resolved": "17%"}}}, "atoms_in_the_cell": {"Hf": 28, "O": 67, "Si": 3, "Ta": 2}, "density_g_per_cm3": 8.95, "youngs_modulus_gpa": 127.968, "mean_coordination": 6.273, "mean_bond_length_angstrom": 2.078, "formation_energy_ev_per_atom": -3.596, "static_dielectric_constant": 18.931, "refractive_index": 2.075, "tauc_gap_ev": 5.299, "bulk_modulus_gpa": 123.251, "shear_modulus_gpa": 48.219, "electronic_dielectric_constant": 4.18, "hse06_gap_between_levels_at_gamma_ev": 5.024, "failures": [], "structure_from_the_learned_potential": {"cubic_cell_side_angstrom": 10.684, "positions_angstrom": {"Hf": [[10.186, 8.188, 8.541], [7.372, 6.71, 3.893], [3.845, 2.412, 3.274], [9.511, 6.013, 6.196], [9.34, 3.963, 2.064], [5.778, 10.364, 3.263], [5.433, 10.448, 9.55], [0.535, 1.046, 1.73], [10.265, 9.0, 4.194], [1.655, 4.694, 1.042], [2.012, 9.186, 0.519], [7.866, 2.187, 3.935], [1.484, 6.062, 3.86], [9.241, 4.393, 9.479], [7.136, 6.923, 9.285], [3.035, 9.27, 7.833], [3.029, 3.019, 6.761], [2.646, 10.31, 4.126], [8.306, 1.197, 9.096], [6.858, 4.128, 6.969], [10.592, 0.321, 6.832], [0.376, 3.027, 4.488], [5.576, 1.16, 6.191], [5.197, 7.819, 1.453], [6.69, 3.327, 0.324], [3.997, 5.741, 9.042], [7.455, 9.283, 6.87], [9.778, 7.028, 0.987]], "O": [[5.752, 9.757, 1.109], [10.209, 1.347, 8.67], [3.296, 8.011, 1.384], [1.383, 9.897, 2.397], [10.27, 5.042, 0.545], [7.299, 2.41, 5.877], [0.189, 7.035, 7.181], [3.667, 6.486, 4.701], [3.933, 0.427, 2.719], [7.43, 5.419, 5.461], [0.908, 10.376, 5.143], [7.387, 0.113, 10.422], [4.836, 4.043, 4.112], [5.796, 1.622, 4.024], [4.469, 0.054, 7.697], [5.281, 1.698, 10.094], [2.513, 5.706, 10.353], [6.912, 0.496, 7.765], [3.032, 5.342, 2.631], [8.601, 5.945, 2.397], [9.084, 9.92, 8.149], [8.742, 2.801, 0.129], [3.415, 8.955, 5.816], [0.609, 4.292, 2.849], [9.823, 1.944, 2.928], [6.028, 5.619, 8.13], [6.374, 8.775, 8.601], [4.344, 8.83, 3.632], [9.506, 8.688, 2.339], [0.828, 6.65, 2.028], [0.411, 8.243, 10.438], [2.97, 3.095, 1.41], [9.062, 7.432, 4.75], [2.999, 2.587, 9.658], [7.494, 5.126, 10.509], [5.56, 6.227, 2.831], [7.684, 0.335, 2.815], [3.544, 9.655, 9.861], [0.653, 2.748, 0.635], [3.639, 1.128, 5.265], [1.73, 1.616, 3.389], [2.362, 3.51, 4.965], [3.053, 4.693, 7.668], [7.466, 3.041, 8.775], [5.959, 7.63, 5.425], [9.083, 3.826, 4.155], [1.448, 0.451, 10.63], [0.356, 5.124, 5.252], [1.172, 7.902, 4.426], [6.344, 10.156, 5.313], [1.052, 9.538, 7.94], [1.741, 1.621, 7.543], [4.876, 4.182, 10.363], [5.042, 2.995, 6.944], [8.301, 7.506, 7.464], [3.511, 7.463, 8.174], [8.008, 8.12, 0.286], [10.138, 1.959, 5.853], [0.444, 3.788, 9.008], [9.613, 0.07, 0.899], [9.309, 6.562, 9.555], [8.814, 4.687, 7.516], [6.899, 8.484, 2.839], [7.42, 3.324, 2.291], [5.404, 6.97, 10.395], [9.148, 9.917, 5.666], [5.174, 2.558, 1.574]], "Si": [[4.438, 7.947, 5.031], [4.347, 5.432, 3.57], [4.135, 2.769, 0.196]], "Ta": [[8.077, 9.775, 1.333], [1.19, 2.117, 9.433]]}}, "structure_relaxed_by_dft": {"cubic_cell_side_angstrom": 10.653, "positions_angstrom": {"Hf": [[10.149, 8.172, 8.512], [7.381, 6.684, 3.864], [3.825, 2.412, 3.26], [9.48, 6.006, 6.181], [9.318, 3.943, 2.047], [5.759, 10.341, 3.24], [5.408, 10.395, 9.528], [0.542, 1.061, 1.736], [10.275, 8.979, 4.156], [1.644, 4.688, 1.036], [1.991, 9.156, 0.541], [7.843, 2.183, 3.927], [1.499, 6.025, 3.868], [9.216, 4.369, 9.437], [7.117, 6.9, 9.254], [3.014, 9.257, 7.811], [3.018, 3.016, 6.748], [2.637, 10.268, 4.131], [8.273, 1.181, 9.073], [6.829, 4.113, 6.949], [10.535, 0.318, 6.808], [0.371, 3.019, 4.484], [5.551, 1.162, 6.173], [5.177, 7.788, 1.469], [6.658, 3.32, 0.321], [3.989, 5.739, 9.015], [7.414, 9.248, 6.83], [9.752, 6.997, 0.969]], "O": [[5.726, 9.725, 1.114], [10.173, 1.36, 8.643], [3.276, 7.989, 1.41], [1.339, 9.86, 2.42], [10.246, 5.027, 0.533], [7.267, 2.407, 5.861], [0.201, 7.02, 7.156], [3.682, 6.465, 4.707], [3.898, 0.418, 2.709], [7.398, 5.414, 5.438], [0.902, 10.363, 5.134], [7.359, 0.083, 10.393], [4.844, 4.014, 4.139], [5.77, 1.619, 3.995], [4.445, 0.06, 7.678], [5.269, 1.679, 10.075], [2.511, 5.723, 10.331], [6.881, 0.5, 7.732], [3.039, 5.284, 2.637], [8.576, 5.922, 2.373], [9.043, 9.909, 8.126], [8.703, 2.773, 0.118], [3.41, 8.948, 5.8], [0.609, 4.27, 2.84], [9.791, 1.941, 2.93], [6.003, 5.604, 8.107], [6.363, 8.753, 8.581], [4.36, 8.792, 3.626], [9.484, 8.649, 2.313], [0.835, 6.617, 2.03], [0.404, 8.219, 10.407], [2.931, 3.055, 1.378], [9.079, 7.395, 4.702], [3.002, 2.573, 9.579], [7.48, 5.112, 10.477], [5.553, 6.2, 2.831], [7.677, 0.328, 2.814], [3.52, 9.613, 9.841], [0.617, 2.749, 0.621], [3.621, 1.136, 5.254], [1.721, 1.621, 3.395], [2.362, 3.53, 4.946], [3.034, 4.697, 7.641], [7.433, 3.033, 8.746], [5.969, 7.643, 5.462], [9.051, 3.831, 4.136], [1.464, 0.46, 10.616], [0.351, 5.096, 5.246], [1.22, 7.888, 4.403], [6.328, 10.142, 5.28], [1.029, 9.52, 7.914], [1.71, 1.613, 7.497], [4.85, 4.174, 10.324], [5.023, 2.984, 6.949], [8.287, 7.484, 7.435], [3.538, 7.46, 8.125], [7.984, 8.087, 0.272], [10.051, 1.95, 5.823], [0.46, 3.804, 8.975], [9.593, 0.09, 0.885], [9.284, 6.53, 9.516], [8.779, 4.669, 7.486], [6.892, 8.454, 2.821], [7.4, 3.303, 2.279], [5.384, 6.955, 10.37], [9.125, 9.845, 5.644], [5.144, 2.566, 1.578]], "Si": [[4.445, 7.931, 5.042], [4.35, 5.4, 3.583], [4.109, 2.754, 0.179]], "Ta": [[8.062, 9.739, 1.327], [1.175, 2.115, 9.401]]}}, "run_times": ["melt and quench on the learned potential PET-MAD-S 1.6 (with VASP's single points, to correct its pressure), 6 runs (99 to 100 atoms): 6,489 to 6,688 s each on 4 vCPUs (AMD EPYC).", "r²SCAN+rVV10 relaxation in VASP, 6 runs (99 to 100 atoms): 471 to 2,889 s each on 16 vCPUs (AMD EPYC).", "r²SCAN response to a field in VASP, 4 runs (99 to 100 atoms): 1,111 to 1,826 s each on 16 vCPUs (AMD EPYC, Intel Xeon).", "r²SCAN+rVV10 force constants in VASP, 4 runs (99 to 100 atoms): 409 to 1,007 s each on 16 vCPUs (AMD EPYC).", "r²SCAN+rVV10 elastic constants in VASP, 6 runs (99 to 100 atoms): 757 to 1,547 s each on 16 vCPUs (AMD EPYC, Intel Xeon).", "HSE06 levels in VASP, 4 runs (99 to 100 atoms): 215 to 347 s each on 16 vCPUs (AMD EPYC).", "r²SCAN optical spectrum in VASP, 4 runs (99 to 100 atoms): 561 to 841 s each on 16 vCPUs (AMD EPYC)."]}